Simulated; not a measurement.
{"property": "adsorption energy", "adsorbate": "SiH(NMe2)3", "adsorbate_name": "tris(dimethylamino)silane", "adsorbate_formula": "C6H19N3Si", "surface": "bare rutile SnO₂(110)", "series": ["Adsorption of the dimethylaminosilanes on bare rutile SnO₂(110), changing the number of amino groups", "Adsorption of SiH(NMe2)3 on bare oxides, changing the oxide", "Adsorption of SiH(NMe2)3 on rutile SnO₂(110), changing how the surface is ended"], "definition": "The energy of the slab with one adsorbate, less those of the relaxed clean slab and the free adsorbate, so that a negative one means binding. It has no zero-point, thermal or spin–orbit term.", "method": "Plane-wave PAW DFT, with a dipole correction and Gaussian smearing of 0.01 eV, extrapolated to none. r²SCAN+rVV10 relaxed the slabs at a cutoff of 570 eV with the Γ point. rev-vdW-DF2, RPBE-D3, HSE06-D3 and ωB97M-V are self-consistent single points on those structures, at 510 eV (570 for ωB97M-V). D3 is the dftd3 library's, with zero damping for RPBE and Becke–Johnson damping for HSE06. The free adsorbate is in a box, at Γ, relaxed from a conformer that the learned potential OrbMol chose. The DFT code's cutoffs are the middle of a smooth edge, and its single points have its search for lower electronic states. The slab's runs have no spin, and that with the adsorbate was tested for a magnetic state.", "slab": "The slab was cut from the bulk crystal, with 4 trilayers, of which the lowest 2 are held. Its back is bare and relaxed. Its cell has 96 O and 48 Sn, and one adsorbate on one side, which is 0.78 per nm².", "search": "The learned potential PET-MAD with D3 and another learned potential proposed poses from 240 starts and 48 further moves. DFT took a few steps in 12 trials, and went on to relax 3. The search was for the whole molecule, and didn't look for its reactions, whose products may lie much lower. Starts were put in contact, so a barrier may lie between the gas and a structure here.", "known_errors": "Against 25 measured energies of small molecules on bare MgO, TiO₂ and ZnO, r²SCAN+rVV10 passed our check. It missed them by 0.12 eV on average (20% of their mean), always binding too strongly, and changes between like cases by 0.08 eV (23%). The other methods' errors in the energies were 9% in rev-vdW-DF2, 17% in RPBE-D3, 24% in HSE06-D3 and 19% in ωB97M-V. None of those adsorbates had Si, so this case counts as unchecked. In 76 adsorptions of molecules on silicon and, less often, its oxide and nitride, mostly weak ones, the mean differences from our values corrected to CCSD(T) were 8% (0.05 eV) for r²SCAN+rVV10, 10% for rev-vdW-DF2, 12% for ωB97M-V, 15% for RPBE-D3 and 17% for HSE06-D3. In 70 random cases, two searches that were at least as thorough as this one differed by over 0.05 eV in five (by up to 1.2 eV, or about 50%), and in a sixth only one of them found a minimum with the molecule whole. So a lower structure is missed in a few per cent or more. In 25 cases, 1.3 to 2 times the area moved the energy by 0.02 eV on average (1%), and 0.19 at most. In 27 cases on nine crystalline faces, a slab half as thick again moved it by 0.01 eV on average (1%) and 0.08 at most, but on rutile TiO₂(110) the thickness moved it by up to 0.3 eV (12%).", "notes": ["Binding on this face changes with the number of layers. On the bare slab, split water is bound about 0.1 eV (6%) more weakly than with five or six."], "doubts": ["Some of these results are doubtful; see the notes after them."], "adsorption_energy_eV": {"r²SCAN+rVV10": -2.5, "rev-vdW-DF2": -1.99, "RPBE-D3": -1.72, "HSE06-D3": -2.5, "ωB97M-V": -2.74}, "agreement": "The 5 functionals agree on the sign. They span 1.02 eV, or 41% of r²SCAN+rVV10's value.", "lower_product_from_another_start": {"about": "So in r²SCAN+rVV10 the whole adsorbate is at best metastable. The barrier to this wasn't calculated and may be high, and other products may lie lower.", "mesh": "This state may have a partly filled band, so it and the clean slab also had single points with a Γ-centred 3×3 mesh. Those raise its energy in r²SCAN+rVV10 by 0.89 eV (17% of the first value), and give the values here. A rise from filling a band belongs to this coverage, and would be smaller for a more dilute adsorbate.", "binding": "It is split into C6H18N3Si (bonded to the surface's O and Sn) and H (bonded to the surface's O). Within the adsorbate 1 Si–H bond opened.", "energy_from_the_same_zero_eV": {"r²SCAN+rVV10": -4.38, "rev-vdW-DF2": -4.43, "RPBE-D3": -3.98, "HSE06-D3": null, "ωB97M-V": null}, "why_null": {"HSE06-D3": "It was run only on the first mesh, which is too coarse for this state.", "ωB97M-V": "This state may have a partly filled band, which a hybrid with full exchange at long range doesn't suit."}, "the_same_on_the_first_mesh_which_is_too_coarse_eV": {"r²SCAN+rVV10": -5.27, "rev-vdW-DF2": -5.32, "RPBE-D3": -4.86, "HSE06-D3": -5.15, "ωB97M-V": null}}, "log10_of_the_desorption_rate_per_s": {"about": "Only an estimate, which takes the binding energy for the barrier. Its prefactor of 1e16 per second is assumed, and could be off by two or three powers of ten. Each 0.1 eV of error in the energy is about another, and r²SCAN+rVV10 mostly binds too strongly, so the true rate is probably higher, and may lie outside the range. A reaction may come first.", "150 °C": {"r²SCAN+rVV10": -14, "range_over_the_functionals": [-17, -4]}, "300 °C": {"r²SCAN+rVV10": -6, "range_over_the_functionals": [-8, 1]}}, "in_r²SCAN+rVV10": {"geometry": {"about": "A bond here is a distance within 0.4 Å of the sum of two covalent radii, or 0.3 Å with H.", "binding": "2 of its N are each bonded to 1 Sn of the surface.", "bonds_to_the_surface": {"adsorbate N (which had bonds to 2 C and 1 Si) to surface Sn (which had bonds to 5 O)": {"ang": [2.4, 2.4], "bond_index_ICOBI": [0.37, 0.37]}}, "height_of_its_lowest_N_over_the_outermost_O_ang": 1.08, "its_most_changed_bonds_free_and_adsorbed_ang": {"Si–N": [[1.713, 1.815], [1.718, 1.817], [1.716, 1.709]], "C–N": [[1.447, 1.502], [1.448, 1.501], [1.446, 1.49], [1.449, 1.49]], "Si–H": [[1.49, 1.453]]}, "largest_move_in_the_slab_but_for_H_ang": {"Sn": 0.23}, "shortest_distance_to_its_periodic_images_ang": 5.36}, "parts_of_the_energy_eV": {"straining_the_slab": 0.74, "straining_the_adsorbate": 1.06, "between_its_periodic_images_without_the_slab": 0.0, "joining_the_two_in_those_shapes": -4.3}, "rVV10's_term_within_the_whole_eV": -0.86, "bader_charges_e": {"net_on_the_adsorbate's_atoms": 0.3, "at_its_closest_bonds_before_and_after": {"adsorbate N (which had bonds to 2 C and 1 Si)": [-1.53, -1.47], "surface Sn (which had bonds to 5 O)": [2.53, 2.53]}}, "dipole_of_the_free_adsorbate_debye": 0.69, "shift_of_the_vacuum_level_on_adsorption_eV": -1.92, "other_relaxed_structures_on_the_first_mesh": [{"binding": "Its H is near enough to the surface's Sn for a long or partial bond.", "closest_bonds": ["adsorbate H (which had bonds to 1 Si) to surface Sn (which had bonds to 5 O), 2.01 Å"], "energy_from_the_same_zero_eV": -1.9}], "structure": {"about": "In Å, from the slab's nearest atom, with z along the outward normal.", "cell_ang": [[11.709, 0.0, 0.0], [4.018, 10.997, 0.0], [0.0, 0.0, 34.0]], "adsorbate": ["Si 2.77 -1.17 1.75", "H 1.97 -0.01 1.42", "C 4.82 0.46 1.61", "N 4.44 -0.90 1.09", "C 5.44 -1.83 1.69", "H 4.86 0.43 2.70", "H 4.10 1.21 1.27", "H 5.82 0.71 1.24", "H 5.25 -2.86 1.42", "H 5.45 -1.70 2.78", "H 6.43 -1.58 1.32", "C 2.46 -3.90 1.69", "N 1.94 -2.64 1.09", "C 0.53 -2.52 1.61", "H 2.34 -3.86 2.77", "H 3.49 -4.08 1.41", "H 1.87 -4.74 1.31", "H 0.08 -1.58 1.28", "H 0.55 -2.56 2.70", "H -0.06 -3.36 1.24", "C 3.47 -2.18 4.35", "N 2.82 -1.23 3.46", "C 2.10 -0.21 4.22", "H 4.01 -2.94 3.80", "H 2.73 -2.68 4.99", "H 4.18 -1.66 5.00", "H 2.78 0.34 4.87", "H 1.61 0.50 3.55", "H 1.33 -0.67 4.85"], "nearest_atoms_of_the_slab": ["O 0.00 0.00 0.00", "O 2.63 1.83 0.00", "O 3.97 -5.65 0.00", "O 6.57 -3.83 0.00", "Sn 1.94 -2.77 -1.30", "Sn 4.57 -0.94 -1.30", "O 1.33 -4.75 -1.17", "O 6.63 -1.04 -1.17", "O -0.12 -2.68 -1.31", "O 5.18 1.03 -1.31", "Sn 1.32 0.90 -1.20", "O 2.52 -0.81 -1.27", "O 3.99 -2.92 -1.18", "Sn 3.96 2.73 -1.17", "Sn -1.30 -0.95 -1.17", "O 5.28 3.61 0.04", "O -2.58 -1.89 0.04", "Sn 7.82 -2.79 -1.15", "Sn 2.57 -6.46 -1.15", "Sn 7.19 0.87 -1.56", "Sn -0.66 -4.62 -1.56", "Sn 5.20 -4.63 -1.21", "O -2.68 -4.51 -1.29", "O 7.78 2.81 -1.29"]}}, "orbital_levels_from_the_vacuum_eV": {"about": "A thin slab's edges differ from a thick crystal's, and may be those of either face. An empty level within 1.2 eV of the vacuum is left out.", "r²SCAN+rVV10": {"clean_slab_over_the_whole_zone": {"highest_filled": -7.83, "lowest_empty": -6.4}, "free_adsorbate": {"highest_filled": -4.91}, "with_the_adsorbate_on_the_mesh": {"highest_filled": -5.67, "lowest_empty": -4.43, "shares_of_those_on_the_adsorbate": [0.97, 0.01]}}, "HSE06": {"clean_slab_over_the_whole_zone": {"highest_filled": -8.64, "lowest_empty": -6.22}, "free_adsorbate": {"highest_filled": -5.6}, "with_the_adsorbate_on_the_mesh": {"highest_filled": -6.35, "lowest_empty": -4.25, "shares_of_those_on_the_adsorbate": [0.98, 0.01]}}}, "notes_on_the_results": {"doubts": ["In the product from another start the highest filled level lies on the slab, and in HSE06 is 1.9 eV above that of the clean one, when both are counted from the vacuum on the slab's far side. That is close to the clean one's gap on the relaxations' mesh (2.4 eV), given that a transfer of charge also shifts the bands. So electrons have probably gone into the slab's conduction band. That energy may then depend more than usual on the coverage and the functional, and a self-trapped state, which could be lower, wasn't searched for."]}, "runs_below": "They are those on the slab with its adsorbate, and any that ran out of memory. The references' had like inputs, and are left out with their warnings. The first steps were stopped after six on purpose, which the DFT code can call a failure.", "run_times": ["relaxations with a learned potential, and not DFT (173 atoms): 67 s on one shared H100.", "search for poses with the learned potential PET-MAD-S 1.6.0 and D3 (173 atoms): 2,719 s on 16 vCPUs (AMD EPYC).", "r²SCAN+rVV10 first steps from several poses in the DFT code, 4 runs (173 atoms): 253 to 625 s each on 8 vCPUs (AMD EPYC).", "r²SCAN+rVV10 relaxation, 3 runs (173 atoms): 85 to 539 s each on 8 vCPUs (AMD EPYC).", "run in the DFT code that needed more memory, 5 runs: 187 to 1,289 s each on 8 vCPUs (AMD EPYC, Intel Xeon).", "r²SCAN+rVV10 single point, 4 runs (173 atoms): 131 to 623 s each on 16 vCPUs (Intel Xeon).", "rev-vdW-DF2 and RPBE single points, 2 runs (173 atoms): 50 to 249 s each on 8 vCPUs (AMD EPYC, Intel Xeon).", "HSE06 single point, 2 runs (173 atoms): 598 to 621 s each on 8 vCPUs (AMD EPYC).", "ωB97M-V single point, 2 runs (173 atoms): 1,661 to 2,169 s each on 16 vCPUs (Intel Xeon).", "rev-vdW-DF2 single point (173 atoms): 119 s on 16 vCPUs (AMD EPYC).", "RPBE single point (173 atoms): 131 s on 16 vCPUs (Intel Xeon)."]}